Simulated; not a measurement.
{"formula": "Ni15Al4Sn", "space_group": "P4/mmm", "property": "electric field gradients and quadrupole couplings", "method": {"name": "r²SCAN", "program": "our DFT code", "known_error": "In our tests on 74 crystals, none a known magnet or with a U, 83 quadrupole couplings lay typically 10% from the measured ones, but small ones can be far off, and in four salts with nearly degenerate d orbitals Fe's Mössbauer splittings were mostly 1.6 to 3 times too large."}, "notes": ["The gradients are for atoms at rest. Vzz is the tensor's principal value of largest size. A coupling is the size of eQVzz/h, for the isotope's tabulated quadrupole moment Q (Stone, IAEA, INDC(NDS)-0833, 2021). A site's number counts its element's sites in the structure's order.", "Spin–orbit coupling is left out, which can move the gradients at and beside Sn. In our tests it moved some heavy elements' by next to nothing, and Bi's in Bi₂Se₃ by over half.", "The gradients are those of the magnetic state, whose order, uneven filling of the orbitals or slight distortion can give a site a gradient or an asymmetry that the structure's symmetry forbids. Where it makes a site's atoms differ, the largest is given. An NQR line leaves out the hyperfine field of that order, which would split it."], "caution": "Some of these results are doubtful; see the notes after them.", "structure": {"cell": {"a": 3.569, "c": 17.721}, "sites": [["Ni", "1a", 0, 0, 0], ["Ni", "2e", 0, 0.5, 0.5], ["Ni", "2g", 0, 0, 0.2056], ["Ni", "2g", 0, 0, 0.402], ["Ni", "4i", 0, 0.5, 0.1085], ["Ni", "4i", 0, 0.5, 0.304], ["Al", "2h", 0.5, 0.5, 0.2062], ["Al", "2h", 0.5, 0.5, 0.4021], ["Sn", "1c", 0.5, 0.5, 0]], "relaxed_in": "r²SCAN", "starting_structure": "a calculated one from the Materials Project"}, "values": {"sites": {"Ni1": {"Vzz_1e21_V_per_m2": -3.8, "asymmetry": 0.0, "isotope": "61Ni", "quadrupole_coupling_size_MHz": 14.9, "highest_NQR_line_MHz": 7.44}, "Ni2": {"Vzz_1e21_V_per_m2": -1.62, "asymmetry": 0.45, "isotope": "61Ni", "quadrupole_coupling_size_MHz": 6.35, "highest_NQR_line_MHz": 3.28}, "Ni3": {"Vzz_1e21_V_per_m2": -1.19, "asymmetry": 0.0, "isotope": "61Ni", "quadrupole_coupling_size_MHz": 4.65, "highest_NQR_line_MHz": 2.32}, "Ni4": {"Vzz_1e21_V_per_m2": -1.37, "asymmetry": 0.0, "isotope": "61Ni", "quadrupole_coupling_size_MHz": 5.35, "highest_NQR_line_MHz": 2.67}, "Ni5": {"Vzz_1e21_V_per_m2": -2.77, "asymmetry": 0.13, "isotope": "61Ni", "quadrupole_coupling_size_MHz": 10.8, "highest_NQR_line_MHz": 5.44}, "Ni6": {"Vzz_1e21_V_per_m2": -1.53, "asymmetry": 0.4, "isotope": "61Ni", "quadrupole_coupling_size_MHz": 5.99, "highest_NQR_line_MHz": 3.07}, "Al1": {"Vzz_1e21_V_per_m2": -0.1, "asymmetry": 0.0, "Vzz_axis": "along c", "isotope": "27Al", "quadrupole_coupling_size_MHz": 0.346, "highest_NQR_line_MHz": 0.104}, "Al2": {"Vzz_1e21_V_per_m2": 0.09, "asymmetry": 0.0, "Vzz_axis": "along c", "isotope": "27Al", "quadrupole_coupling_size_MHz": 0.308, "highest_NQR_line_MHz": 0.092}, "Sn": {"Vzz_1e21_V_per_m2": 2.74, "asymmetry": 0.0}}}, "ground_state": {"method": "r²SCAN", "program": "our DFT code", "energy_above_hull_meV_per_atom": 8, "magnetic_order": "ferromagnetic", "kind_of_order_is_decided_in_this_method": false}, "notes_on_the_results": {"notes": ["At Al1, a coarser mesh of k-points changes the gradient by 7%.", "By Löwdin's projections, Al1's p orbital along the axis of Vzz holds 0.84 electrons, and the two across it 0.84 each on average; Al2's p orbital along the axis of Vzz holds 0.83 electrons, and the two across it 0.85 each on average. These counts move charge from anions to cations, so they compare only between sites with like neighbours, and to about 0.03 electron. In our tests an imbalance of under 0.2 electron followed the gradient poorly.", "The gradient at Ni1, Ni2, Ni3, Ni4, Ni5 and Ni6 is less sure than the known error says. In our repeats of gradients over 0.3 × 10²¹ V/m² that passed our other checks, our DFT code's and VASP's sizes differed by over a quarter at 17 of 48 sites of Ni and 12 of 44 of Ir, against 4% of all others.", "At Ni1, Ni2, Ni3, Ni4, Ni5, Ni6 and Sn, a coarser mesh of k-points may change the gradient by up to a quarter, or by 0.04 × 10²¹ V/m² where it is small.", "The remaining notes are on the crystal's structure and ground state.", "The magnetic order is undecided, since the lowest states are too close to rank with confidence. DFT often gives a metal weak moments that the real one lacks, so this one's may not be real."]}, "run_times": {"this_property": ["Our DFT code, r²SCAN single point with electric field gradients, 2 runs (20 atoms, spin-polarised): 78 s (900 k-points) and 2.0 min (392 k-points) on 16 vCPUs.", "Our DFT code, r²SCAN single point (20 atoms, 968 k-points, spin-polarised): 3.1 min on 16 vCPUs (Intel Xeon).", "Together these used 1.7 vCPU-hours."]}}